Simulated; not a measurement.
{"formula": "K3PuSi2O7", "space_group": "Cmcm", "property": "magnetic ordering temperature, exchange couplings and magnons", "method": {"name": "r²SCAN+U (U = 1 eV on Pu) fit to collinear orders' energies, with a classical Monte Carlo", "program": "The DFT code and UppASD 6.0.2", "known_error": "Our tests had too few crystals with such spins to give its error."}, "notes": ["These values belong to the calculated collinear order, which may well not be the real one, and another order would have others.", "The couplings are from the energies of collinear orders, with the relaxed crystal held. 14 runs were made, in cells of up to 52 atoms. The k-meshes have 12 to 24 points.", "The Curie–Weiss temperature is much rougher than an ordering temperature, and can have the wrong sign where couplings compete.", "With the same couplings, quantum spins S would have mean-field and Curie–Weiss temperatures (S + 1)/S times as large as these classical ones.", "With a U the couplings and magnons may still be too strong. Classical spins order too low, which can hide that in the temperature.", "The remaining notes are on the crystal's structure and ground state.", "An order of f orbitals can distort a crystal far more here than it really does.", "With spin–orbit coupling a gap in r²SCAN+U is usually too narrow, so it needn't be nearer the real one than the gap without.", "r²SCAN+U can choose the wrong magnetic order, or give one to a crystal that really has none."], "caution": "Some of these results are doubtful; see the notes after them.", "structure": {"cell": {"a": 5.86, "b": 10.139, "c": 14.246}, "sites": [["K", "4c", 0, 0.0259, 0.25], ["K", "8f", 0, 0.3248, 0.5931], ["Pu", "4a", 0, 0, 0], ["Si", "8f", 0, 0.343, 0.1362], ["O", "4c", 0, 0.3081, 0.25], ["O", "8f", 0, 0.2009, 0.0832], ["O", "16h", 0.2275, 0.4264, 0.1099]], "relaxed_in": "r²SCAN+U (U = 1 eV on Pu)", "starting_structure": "a guess, made by putting other elements into another crystal's structure, and relaxing or resizing it with learned potentials"}, "values": {"curie_temperature_K": null}, "ground_state": {"method": "r²SCAN+U", "program": "dft", "energy_above_hull_meV_per_atom": 0, "magnetic_order": "ferromagnetic", "kind_of_order_is_decided_in_this_method": false}, "notes_on_the_results": {"notes": ["Because of the f moments of Pu, none of the figures below is given as a value.", "They are fitted to E = −Σ J e·e over pairs of unit vectors, so a positive J favours parallel spins. There are 5 couplings, out to 9.2 Å, which take in those of longer bonds. The fit misses the energies by 0.00 meV per spin, where those energies span 0.46 meV per spin. The spins are Pu 5.0 μB, by the orders' net moments. Spin–orbit coupling is left out, and the functional describes the f moments of Pu badly, so what follows may be far from the truth.", "The chief couplings in meV, each with the first atom's number of such neighbours: Pu–Pu +0.11 (4 at 5.86 Å), +0.05 (2 at 5.86 Å), −0.01 (2 at 7.12 Å), 0.00 (12 at 9.22 Å).", "All of one atom's couplings add up to: Pu +0.55 meV.", "In the model this order is stable against every small turn, so no spiral, canting or other order lies lower.", "In a classical Monte Carlo (UppASD) it orders at 1.3 K, against 2.1 K in mean field. The Curie–Weiss temperature is +2.1 K for these classical spins.", "Magnons, by UppASD's linear spin-wave theory without anisotropy: their band is 0.36 meV wide, and the stiffness D of ħω = Dq² is 0.95 meV Å², the geometric mean of three principal values that run from 0.24 to 2.3. That is an exchange stiffness A of 0.01 pJ/m.", "The remaining notes are on the crystal's structure and ground state.", "The crystal's relaxation began in space group P6_3/mmc with 26 atoms in the primitive cell, and didn't keep that symmetry.", "The ground state's moments on plutonium are the spins alone, without the orbital moments that spin–orbit coupling brings. The real moments on plutonium, and their order, may be quite different, or they may vanish.", "The magnetic order is undecided, since the lowest states are too close to rank with confidence."]}, "run_times": {"this_property": ["r²SCAN+U single point, 13 runs (spin-polarised): from 17 s (26 atoms, 24 k-points) to 2.3 min (52 atoms, 12 k-points) on 16 vCPUs, summing to 20 min.", "r²SCAN+U single point (26 atoms, 24 k-points, spin-polarised): 2.1 min on 4 vCPUs (Intel Xeon).", "UppASD, classical Heisenberg Monte Carlo temperature scan with the model's ground state and spin waves (2 spins and 20 couplings per cell, supercells of some thousands of spins): 29 s on 16 vCPUs (AMD EPYC).", "Together these used 5.5 vCPU-hours."]}}